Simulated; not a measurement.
{"formula": "Zr4BiSbP2", "space_group": "P-6m2", "property": "electric field gradients and quadrupole couplings", "method": {"name": "r²SCAN", "program": "dft", "known_error": "In our tests on 74 crystals, 83 quadrupole couplings of various elements lay typically 10% from the measured ones, and within 25% four times in five, though small ones can be far off."}, "notes": ["The gradients are for atoms at rest. Vzz is the tensor's principal value of largest size. A coupling is the size of eQVzz/h, for the isotope's tabulated quadrupole moment Q (Stone, IAEA, INDC(NDS)-0833, 2021, and for Bi arXiv:2503.19488). A site's number counts its element's sites in the structure's order. The gradients are calculated with harder PAW data than usual, which can change the gradients at elements other than Bi by about a tenth.", "Spin–orbit coupling is left out, which can move the gradients at and beside Bi and Sb. In our tests it moved some heavy elements' by next to nothing, and Bi's in Bi₂Se₃ by over half.", "At Zr1, Zr2, Sb and P, a coarser mesh of k-points may change the gradient by up to a quarter, or by 0.04 × 10²¹ V/m² where it is small."], "structure": {"cell": {"a": 3.855, "c": 13.456}, "sites": [["Zr", "2g", 0, 0, 0.3546], ["Zr", "2h", "1/3", "2/3", 0.1529], ["Bi", "1a", 0, 0, 0], ["Sb", "1d", "1/3", "2/3", 0.5], ["P", "2i", "2/3", "1/3", 0.253]], "relaxed_in": "r²SCAN", "starting_structure": "a calculated one from the Open Quantum Materials Database"}, "values": {"sites": {"Zr1": {"Vzz_1e21_V_per_m2": -2.14, "asymmetry": 0.0, "isotope": "91Zr", "quadrupole_coupling_size_MHz": 9.09, "highest_NQR_line_MHz": 2.73}, "Zr2": {"Vzz_1e21_V_per_m2": -1.2, "asymmetry": 0.0, "isotope": "91Zr", "quadrupole_coupling_size_MHz": 5.12, "highest_NQR_line_MHz": 1.54}, "Bi": {"Vzz_1e21_V_per_m2": -15.8, "asymmetry": 0.0, "Vzz_axis": "along c", "isotope": "209Bi", "quadrupole_coupling_size_MHz": 161, "highest_NQR_line_MHz": 26.8}, "Sb": {"Vzz_1e21_V_per_m2": -5.87, "asymmetry": 0.0, "isotope": "121Sb", "quadrupole_coupling_size_MHz": 77.1, "highest_NQR_line_MHz": 23.1}, "P": {"Vzz_1e21_V_per_m2": 0.41, "asymmetry": 0.0}}}, "ground_state": {"method": "r²SCAN", "program": "dft", "energy_above_hull_meV_per_atom": 0, "magnetic_order": "none"}, "notes_on_the_results": {"notes": ["By Löwdin's projections, Bi's p orbital along the axis of Vzz holds 1.28 electrons, and the two across it 1.20 each on average. These counts move charge from anions to cations, so they compare only between sites with like neighbours, and to about 0.03 electron. In our tests an imbalance of under 0.2 electron followed the gradient poorly."]}, "run_times": {"this_property": ["r²SCAN single point with electric field gradients (8 atoms, 2,646 k-points, 800 eV cutoff): 33 s on 16 vCPUs (AMD EPYC).", "r²SCAN single point with electric field gradients (8 atoms, 1,445 k-points, 800 eV cutoff): 66 s on 4 vCPUs (AMD EPYC).", "r²SCAN single point (8 atoms, 676 k-points): 23 s on 4 vCPUs (AMD EPYC).", "Together these used 15 vCPU-minutes."]}}